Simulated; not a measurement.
{"material": "amorphous SiO₂/largely crystalline HfO₂ with an oxide layer of 75% B and 25% Ti", "family": "dipole layers between amorphous silica and largely crystalline hafnia", "design": {"dopant": "B", "codopant": "Ti", "share": 25}, "added_cations_1e14_per_cm2": {"B": 5.44, "Ti": 1.81}, "method": "Learned potentials made this structure. NEP89 quenched the two films, and PET-MAD relaxed them, and then, with every mass set to 25 u, melted the middle of the stack at 5000 K, held it at 3200 K for 4.5 ps, cooled it to 1400 K in 9 ps and then to 100 K, and relaxed it. r²SCAN at 500 eV (PAW, Γ point, dipole correction) then relaxed it for up to 12 steps, towards 0.12 eV/Å. Atoms tagged 0 stayed where the potentials put them, and those tagged 2 moved as one body. The undoped stacks' and crystalline oxides' values were calculated beforehand in the DFT code, with the same PAW files. A threshold shift is the vacuum step of a blank, which is the same stack with a layer of HfO₂, less this stack's.", "check_against_measurements": "This method missed its check: for six elements, differences between mean shifts were 0.32 V off, where 0.25 was allowed and predicting no change gives 0.44. That supports a large change's direction, and not its size. The other quantities are unchecked. No measured shift was compared for B. Measured with Ti alone, in other stacks: about +0.25 V for 1 nm of its oxide (Maeng et al., Applied Physics Letters 96, 082905, 2010).", "limits": "There is no silicon channel, gate metal or fixed charge, and the layer was put at the interface by hand. The potentials have no explicit long-range electrostatics. PET-MAD's energies favour large dipoles more than r²SCAN's do, so it probably exaggerates differences between layers. The slab's free faces can set its gap. The melt's height is fixed by an assumed volume for each oxide, which the added thickness mostly repeats.", "note": "This is one small glass. Its step scatters from glass to glass by 0.6 to 1.2 V, depending on the layer, so only the mean of many is a prediction. A state's shares are as the DFT code divides it among the atoms, and another division would give other shares.", "zero_of_the_shifts": "The blank only adds HfO₂ to HfO₂, which should shift nothing, yet its vacuum step lies 0.26 ± 0.05 V from that of the stack with no layer, for an unknown cause. So the zero of these shifts is unsure by about that much, and those from the blank were mostly more negative than the measured ones. This layer's mean shift is negative from the blank and positive from the stack with no layer, so the calculation doesn't show which way it moves a threshold.", "threshold_shift_of_all_cells_V": {"mean": -0.088, "standard_error": 0.072, "cells": 128, "mean_from_the_stack_with_no_layer": 0.177}, "r2SCAN": {"vacuum_step_hafnia_less_silica_eV": -2.169, "slab_gap_eV": 3.866, "highest_filled_state_shares": {"Si": 0.01, "O": 0.94, "Hf": 0.04, "Ti": 0.0, "B": 0.01}, "lowest_empty_state_shares": {"Si": 0.0, "O": 0.22, "Hf": 0.1, "Ti": 0.67, "B": 0.01}, "threshold_shift_V": 0.796, "largest_force_left_eV_per_angstrom": 0.107, "dopants": {"B": {"effective_coordination_number": 2.98, "oxygen_bond_angstrom": 1.372, "share_of_its_oxygens_on_Si": 0.19, "share_of_its_oxygens_on_Hf": 0.5}, "Ti": {"effective_coordination_number": 3.85, "oxygen_bond_angstrom": 1.821, "share_of_its_oxygens_on_Si": 0.12, "share_of_its_oxygens_on_Hf": 0.5}}, "Si_O_Si_bridges": 44, "oxygens_on_one_Si": 8, "O_O_bonds": 0}, "structure_from_the_learned_potentials": {"cell_angstrom": [10.5, 10.5, 29.0], "elements": "Si Si Si O Si O Si O O O O Si Si Si Si O O Si O Si Si O O Si O Si O O Si O O Si O Si O Si Si O Si Si Si O O O O O O O O Si O O O O Si O O O O O O O O O O O O O O O O O O Hf Hf O O O O O O O O O Hf O O O O O O O O Hf O O O Hf O Hf O O Hf O Hf Hf Hf O O O Hf O O Hf Hf O O Hf O O Hf Hf O O O Hf Hf O O Hf Hf O Hf O O O O Hf Hf O O Hf O O Ti B B O O B O O O O B Ti O O O O O B O O B", "tags": "101111000111011101011101101001101000010001110000010101001001000001010111211112112111222122212111221211221122222222112222112121111211212112121221111111111111111111111", "positions_angstrom": [[2.916, 7.127, 11.324], [4.583, 10.281, 6.36], [5.537, 6.159, 11.269], [1.277, 0.524, 11.895], [8.96, 9.799, 10.946], [8.358, 3.801, 10.325], [7.96, 3.932, 8.746], [3.571, 0.845, 5.602], [2.392, 4.998, 7.864], [2.874, 3.74, 10.816], [5.889, 6.904, 9.884], [8.092, 7.297, 11.818], [2.43, 1.911, 6.119], [5.19, 1.903, 13.506], [4.437, 3.244, 10.692], [3.073, 0.578, 10.085], [4.439, 0.126, 7.963], [1.781, 4.458, 11.808], [9.932, 1.533, 7.619], [9.389, 3.73, 11.588], [10.435, 0.941, 12.697], [4.369, 6.989, 12.038], [4.771, 2.489, 9.141], [2.571, 10.227, 11.381], [5.313, 4.59, 10.931], [3.667, 1.329, 8.765], [3.207, 6.471, 9.869], [2.744, 3.464, 5.691], [8.448, 7.494, 6.917], [7.712, 8.779, 11.208], [3.632, 10.161, 12.564], [3.612, 7.319, 6.648], [4.726, 2.271, 11.967], [7.721, 10.218, 6.179], [0.664, 5.128, 5.999], [2.115, 6.365, 8.696], [6.062, 6.389, 8.386], [9.747, 2.233, 12.052], [2.249, 4.91, 6.24], [8.604, 1.15, 8.472], [9.87, 1.815, 6.015], [0.329, 4.32, 11.14], [10.172, 8.877, 10.346], [8.926, 6.591, 10.606], [9.361, 3.34, 5.678], [0.924, 1.578, 5.55], [7.606, 2.42, 8.288], [9.434, 7.773, 8.195], [8.337, 8.736, 5.877], [9.943, 7.428, 9.659], [4.711, 6.505, 7.526], [9.475, 0.097, 17.913], [7.852, 10.403, 7.792], [9.348, 10.27, 12.428], [9.651, 4.77, 6.421], [9.295, 4.494, 7.994], [0.72, 6.493, 9.449], [6.132, 10.405, 5.834], [3.072, 6.178, 5.591], [8.76, 4.427, 12.903], [4.128, 8.732, 6.061], [7.008, 7.414, 7.611], [8.808, 6.131, 6.087], [6.715, 4.896, 8.376], [2.352, 7.602, 7.657], [8.979, 7.42, 13.166], [8.712, 0.802, 5.436], [2.337, 8.621, 11.112], [2.51, 1.845, 7.746], [8.792, 0.611, 9.991], [6.822, 6.382, 12.217], [3.961, 2.03, 14.626], [8.75, 1.73, 23.491], [2.79, 7.462, 19.416], [3.851, 0.059, 19.373], [1.984, 9.371, 19.348], [8.513, 2.614, 15.891], [8.72, 3.481, 21.537], [2.33, 1.607, 19.312], [3.537, 4.817, 14.478], [1.065, 8.716, 23.564], [1.203, 0.825, 16.827], [6.394, 5.08, 15.335], [2.273, 5.488, 19.221], [4.874, 5.218, 22.021], [8.753, 8.723, 23.5], [8.717, 10.47, 21.545], [4.416, 8.661, 19.927], [5.994, 3.472, 21.724], [3.504, 1.723, 23.503], [8.723, 6.98, 21.535], [5.9, 8.619, 17.147], [0.75, 6.975, 21.735], [3.08, 3.718, 19.45], [7.725, 0.442, 15.91], [0.062, 3.757, 17.885], [3.506, 8.714, 23.491], [7.464, 6.972, 23.117], [3.297, 7.816, 17.597], [10.13, 5.227, 22.022], [10.064, 1.606, 19.915], [7.556, 1.975, 19.38], [7.458, 3.476, 23.117], [3.471, 6.952, 21.543], [7.832, 3.972, 14.578], [0.827, 0.396, 18.774], [10.13, 8.722, 22.034], [3.464, 10.475, 21.546], [3.465, 3.463, 21.537], [3.504, 5.21, 23.497], [10.13, 1.724, 22.029], [1.063, 1.724, 23.559], [1.06, 5.224, 23.555], [7.461, 10.474, 23.125], [6.01, 3.116, 18.602], [9.817, 5.257, 19.997], [0.742, 3.474, 21.738], [2.215, 10.47, 23.134], [6.314, 8.72, 23.549], [0.743, 10.471, 21.751], [9.243, 7.073, 19.286], [9.136, 3.507, 19.265], [6.309, 5.223, 23.546], [9.491, 5.664, 15.517], [8.75, 5.231, 23.488], [0.597, 5.3, 16.753], [2.99, 1.876, 16.344], [6.506, 2.759, 13.829], [4.002, 9.33, 14.743], [2.213, 6.966, 23.128], [9.713, 0.243, 15.851], [1.866, 3.487, 15.623], [4.873, 1.724, 22.027], [9.79, 8.895, 19.914], [6.311, 1.729, 23.55], [4.907, 1.711, 19.873], [6.808, 9.526, 19.084], [4.882, 8.718, 22.024], [8.315, 0.167, 19.534], [5.989, 10.473, 21.74], [7.549, 4.368, 18.524], [2.214, 3.47, 23.126], [5.996, 6.968, 21.726], [4.844, 4.576, 19.688], [4.285, 8.811, 16.48], [7.454, 1.729, 16.226], [3.472, 5.862, 15.365], [3.881, 3.095, 17.674], [9.616, 8.799, 15.564], [6.772, 8.499, 18.175], [6.345, 2.189, 16.865], [3.859, 0.081, 17.322], [1.966, 6.062, 12.09], [1.813, 3.711, 13.258], [4.414, 10.051, 13.665], [8.777, 7.337, 14.95], [7.616, 7.442, 18.264], [2.295, 6.097, 15.989], [5.554, 0.318, 13.662], [0.13, 1.026, 14.277], [4.625, 6.692, 15.531], [5.994, 6.36, 15.311], [6.944, 7.339, 15.13], [0.132, 6.824, 17.928], [2.428, 3.971, 14.447]]}, "structure_after_r2SCAN": {"cell_angstrom": [10.5, 10.5, 29.0], "elements": "Si Si Si O Si O Si O O O O Si Si Si Si O O Si O Si Si O O Si O Si O O Si O O Si O Si O Si Si O Si Si Si O O O O O O O O Si O O O O Si O O O O O O O O O O O O O O O O O O Hf Hf O O O O O O O O O Hf O O O O O O O O Hf O O O Hf O Hf O O Hf O Hf Hf Hf O O O Hf O O Hf Hf O O Hf O O Hf Hf O O O Hf Hf O O Hf Hf O Hf O O O O Hf Hf O O Hf O O Ti B B O O B O O O O B Ti O O O O O B O O B", "tags": "101111000111011101011101101001101000010001110000010101001001000001010111211112112111222122212111221211221122222222112222112121111211212112121221111111111111111111111", "positions_angstrom": [[2.965, 7.161, 11.306], [4.583, 10.281, 6.36], [5.599, 6.2, 11.268], [1.361, 0.562, 11.898], [9.012, 9.841, 10.959], [8.387, 3.84, 10.317], [7.96, 3.932, 8.746], [3.571, 0.845, 5.602], [2.392, 4.998, 7.864], [2.953, 3.793, 10.788], [5.928, 6.942, 9.879], [8.146, 7.349, 11.811], [2.43, 1.911, 6.119], [5.361, 2.069, 13.474], [4.506, 3.293, 10.658], [3.069, 0.592, 10.061], [4.439, 0.126, 7.963], [1.862, 4.512, 11.769], [9.932, 1.533, 7.619], [9.472, 3.79, 11.527], [10.515, 1.027, 12.646], [4.414, 7.016, 12.018], [4.771, 2.489, 9.141], [2.642, 10.262, 11.377], [5.39, 4.638, 10.902], [3.667, 1.329, 8.765], [3.226, 6.501, 9.851], [2.744, 3.464, 5.691], [8.448, 7.494, 6.917], [7.753, 8.838, 11.237], [3.811, 10.279, 12.455], [3.612, 7.319, 6.648], [4.841, 2.366, 11.949], [7.721, 10.218, 6.179], [0.664, 5.128, 5.999], [2.115, 6.365, 8.696], [6.062, 6.389, 8.386], [9.787, 2.283, 11.983], [2.249, 4.91, 6.24], [8.604, 1.15, 8.472], [9.87, 1.815, 6.015], [0.43, 4.323, 11.076], [10.201, 8.898, 10.344], [8.93, 6.62, 10.587], [9.361, 3.34, 5.678], [0.924, 1.578, 5.55], [7.606, 2.42, 8.288], [9.434, 7.773, 8.195], [8.337, 8.736, 5.877], [9.96, 7.452, 9.651], [4.711, 6.505, 7.526], [9.768, 0.476, 17.843], [7.852, 10.403, 7.792], [9.44, 10.335, 12.427], [9.651, 4.77, 6.421], [9.295, 4.494, 7.994], [0.73, 6.51, 9.456], [6.132, 10.405, 5.834], [3.072, 6.178, 5.591], [8.928, 4.556, 12.837], [4.128, 8.732, 6.061], [7.008, 7.414, 7.611], [8.808, 6.131, 6.087], [6.715, 4.896, 8.376], [2.352, 7.602, 7.657], [9.125, 7.504, 13.09], [8.712, 0.802, 5.436], [2.401, 8.661, 11.148], [2.51, 1.845, 7.746], [8.822, 0.631, 9.99], [6.876, 6.442, 12.234], [4.161, 2.247, 14.613], [9.152, 2.158, 23.371], [3.192, 7.849, 19.334], [4.225, 0.455, 19.246], [2.384, 9.736, 19.256], [8.779, 2.83, 15.781], [9.121, 3.909, 21.417], [2.679, 1.966, 19.104], [3.728, 5.052, 14.345], [1.467, 9.144, 23.445], [1.498, 1.069, 16.748], [6.602, 5.287, 15.329], [2.639, 5.887, 19.218], [5.276, 5.646, 21.901], [9.155, 9.151, 23.381], [9.119, 10.898, 21.425], [4.818, 9.07, 19.809], [6.396, 3.9, 21.605], [3.906, 2.151, 23.383], [9.124, 7.409, 21.415], [6.215, 8.952, 17.029], [1.151, 7.403, 21.616], [3.457, 4.122, 19.336], [7.977, 0.65, 15.835], [0.409, 4.128, 17.804], [3.907, 9.142, 23.371], [7.865, 7.4, 22.997], [3.617, 8.112, 17.485], [10.531, 5.655, 21.902], [10.424, 2.011, 19.804], [7.884, 2.404, 19.313], [7.86, 3.904, 22.997], [3.872, 7.38, 21.423], [8.005, 4.163, 14.514], [1.144, 0.716, 18.698], [10.532, 9.15, 21.914], [3.866, 10.903, 21.426], [3.867, 3.891, 21.417], [3.905, 5.638, 23.377], [10.532, 2.152, 21.909], [1.465, 2.153, 23.439], [1.462, 5.652, 23.435], [7.863, 10.902, 23.005], [6.358, 3.519, 18.448], [10.152, 5.678, 19.883], [1.144, 3.902, 21.619], [2.616, 10.898, 23.014], [6.716, 9.148, 23.429], [1.145, 10.9, 21.631], [9.635, 7.496, 19.143], [9.475, 3.92, 19.158], [6.71, 5.651, 23.426], [9.68, 5.881, 15.417], [9.152, 5.659, 23.368], [0.849, 5.608, 16.557], [3.247, 2.192, 16.344], [6.678, 2.93, 13.78], [4.115, 9.502, 14.657], [2.615, 7.394, 23.008], [9.961, 0.44, 15.793], [2.101, 3.796, 15.604], [5.275, 2.152, 21.907], [10.218, 9.319, 19.785], [6.713, 2.157, 23.43], [5.246, 2.133, 19.757], [7.149, 9.952, 18.924], [5.283, 9.146, 21.904], [8.623, 0.599, 19.444], [6.391, 10.901, 21.62], [7.909, 4.749, 18.343], [2.616, 3.898, 23.006], [6.397, 7.396, 21.606], [5.219, 4.987, 19.56], [4.581, 9.132, 16.381], [7.729, 1.945, 16.138], [3.692, 6.14, 15.192], [4.229, 3.497, 17.558], [9.865, 9.008, 15.475], [7.121, 8.903, 18.032], [6.645, 2.435, 16.796], [4.196, 0.397, 17.208], [1.992, 6.118, 12.063], [1.971, 3.832, 13.246], [4.554, 10.211, 13.579], [8.983, 7.55, 14.873], [7.999, 7.871, 18.144], [2.509, 6.445, 15.775], [5.694, 0.479, 13.626], [0.282, 1.225, 14.202], [4.854, 6.928, 15.385], [6.212, 6.571, 15.23], [7.16, 7.548, 15.043], [0.442, 7.146, 17.75], [2.625, 4.203, 14.379]]}, "run_times": ["melt and quench of 2 cells with the learned potential PET-MAD, 64 runs (165 atoms): 2,406 to 5,073 s each on 4 vCPUs (AMD EPYC, Intel Xeon).", "r²SCAN relaxation, 128 runs (165 atoms): 118 to 1,093 s each on 16 vCPUs (AMD EPYC, Intel Xeon).", "HSE06 single point, 4 runs (165 atoms): 463 to 652 s each on 16 vCPUs (AMD EPYC, Intel Xeon)."]}